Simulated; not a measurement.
{"formula": "Ba8As4Br3Cl", "space_group": "R-3m", "property": "vacancy", "of": {"defect": "Br vacancy", "charge": 0}, "method": {"name": "r²SCAN+rVV10 supercell, relaxed in a fixed cell", "program": "dft", "known_error": "In 25 pure metals the vacancy's energy was 0.3 eV from the measured one on average and up to 1.1 eV off, and five vacancies other than O's in compounds with a gap were 0.2 to 1.1 eV too low; no alloy or metallic compound was checked, and of magnetic compounds only two oxides, whose O vacancies were 0.3 and 0.9 eV too high."}, "notes": ["It is in a supercell of 64 atoms that repeats every 13.4 Å.", "In the compound the chemical potential of Br is at most its element's, and wherever it is lower, the vacancy costs less by as much.", "Only the neutral defect was calculated, though in a crystal with a gap a charged one may cost less.", "The remaining notes are on the crystal's structure and ground state.", "The gap in r²SCAN+rVV10 is typically 20 to 30% too narrow, by our tests."], "structure": {"cell": {"a": 9.505, "c": 23.044}, "sites": [["Ba", "6c", 0, 0, 0.2595], ["Ba", "18h", 0.1655, 0.8345, 0.5922], ["As", "3a", 0, 0, 0], ["As", "9e", 0.5, 0, 0], ["Br", "9d", 0.5, 0, 0.5], ["Cl", "3b", 0, 0, 0.5]], "relaxed_in": "r²SCAN+rVV10", "starting_structure": "a calculated one from the Alexandria database"}, "values": {"formation_energy_with_its_atom_put_in_its_element_eV": 4.32, "the_same_with_no_atom_moved_eV": 4.33, "element_as": "solid Br₂ (space group Cmce)", "change_of_net_moment_muB": 1.0}, "ground_state": {"method": "r²SCAN+rVV10", "program": "dft", "energy_above_hull_meV_per_atom": 2, "magnetic_order": "none"}, "notes_on_the_results": {"notes": ["Relaxing moves the nearest atoms: 6 Ba by 0.01 Å inwards.", "The crystal's gap in r²SCAN+rVV10 is 1.31 eV, and the vacancy leaves 1.0 electrons in it, about 0.7 eV above the valence band.", "A learned potential (PET-OMat) gave DFT its first guess, and found no other low minimum by pushing the atoms around this vacancy."]}, "run_times": {"this_property": ["The learned potential PET-OMat, relaxations of a supercell with a vacancy (63 atoms, 1 defect position): 22 s on 16 vCPUs (Intel Xeon).", "r²SCAN+rVV10 relaxation in a fixed cell, 3 runs (4 k-points): from 18 s (63 atoms, 4 steps) to 35 s (63 atoms, spin-polarised, 3 steps) on 16 vCPUs, summing to 74 s.", "r²SCAN+rVV10 single point, 4 runs (63 atoms, spin-polarised): from 22 s (4 k-points) to 39 s (2×2×2 k-mesh) on 16 vCPUs, summing to 2.1 min.", "r²SCAN+rVV10 single point, 2 runs (16 atoms): 12 s (16 k-points) and 18 s (32 k-points) on 4 vCPUs (Intel Xeon).", "Together these used 61 vCPU-minutes.", "Its runs, timed or not, include those on the perfect crystal, but not any shared ones behind its element's energy."]}}